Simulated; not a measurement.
{"formula": "Ba3ScIrO6", "space_group": "R-3c", "property": "large polarons", "method": {"name": "r²SCAN, by Fröhlich's model and Feynman's solution of it, from the band masses, the Born charges and the vibrations at Γ", "program": "dft", "known_error": "In our tests on six simple semiconductors and halides, the electrons' coupling lay within 20% of the value that follows from measurements in five (listed by Devreese, arXiv:cond-mat/0004497) and was half of it in CuCl (whose measured phonon we took from memory), and holes, edges of d or f bands and compounds of Pb, Bi or Po weren't tested."}, "notes": ["Spin–orbit coupling is left out. Where an edge is made of the levels of Ir, other than s levels, it can change that carrier's mass severalfold, and the other values change with the mass.", "Masses are in electron masses, at the polar phonons' energy from each band edge, and α is the Fröhlich coupling. The model leaves out short-range forces, which can trap a carrier whatever its α.", "Here k is in the reciprocal vectors of the cell that is given.", "The remaining notes are on the crystal's structure and ground state.", "In our tests on compounds of Rh, Ir, Pd, Pt or Au with oxygen or a halogen, the gap in r²SCAN was typically 30 to 50% narrower than HSE06's, which may itself be too wide.", "With spin–orbit coupling a gap in r²SCAN is usually too narrow, so it needn't be nearer the real one than the gap without."], "values": {"electron_frohlich_coupling": null, "electron_polaron_binding_meV": null, "electron_polaron_mass_m_e": null, "hole_frohlich_coupling": null, "hole_polaron_binding_meV": null, "hole_polaron_mass_m_e": null, "mean_longitudinal_polar_phonon_meV": 47}, "structure": {"cell": {"a": 10.187, "c": 11.353}, "sites": [["Ba", "18e", 0.3679, 0, 0.25], ["Sc", "6a", 0, 0, 0.25], ["Ir", "6b", 0, 0, 0], ["O", "36f", 0.0181, 0.1633, 0.3789]], "relaxed_in": "r²SCAN", "starting_structure": "a guess, made by putting other elements into another crystal's structure, and relaxing or resizing it with learned potentials"}, "ground_state": {"method": "r²SCAN", "program": "dft", "energy_above_hull_meV_per_atom": 0, "magnetic_order": "none"}, "notes_on_the_results": {"notes": ["ε∞ is 4.92 and ε₀ is 15.2, and 1/ε∞ − 1/ε₀, as a mean over directions, is 0.137. The longitudinal polar modes that screen most lie between 21 and 74 meV. One mean stands for them only roughly.", "Electrons, at Γ: the conductivity mass is 1.4, and α uses ⟨√m⟩² = 2.5. Summed over the polar modes, α is 4.00, and with a mean phonon of 45 meV the length √(ħ/2mω) is 5.8 Å. The polaron is bound by 191 meV, and its mass is 23. With the band's anisotropy, the coupling is taken to add to the polaron's mass as α = 7.18 would in a round band. By direction and band, the masses run from about 0.42 to 11 or more, so one mass stands for them only roughly. The polaron's mass is unsure, since at so strong a coupling it rises steeply with any error in α, and the carrier may trap itself. None of these numbers for the electrons counts as a value, since in r²SCAN another valley at the zone-boundary point k = (0.5, 0.5, 0), or a flat stretch of the band, lies within 0.05 eV of their edge, and the model leaves that out.", "Holes, at Γ: the conductivity mass is 2.2, and α uses ⟨√m⟩² = 3.2. Summed over the polar modes, α is 4.48, and with a mean phonon of 46 meV the length √(ħ/2mω) is 5.1 Å. The polaron is bound by 218 meV, and its mass is 13. With the band's anisotropy, the coupling is taken to add to the polaron's mass as α = 5.72 would in a round band. By direction and band, the masses run from about 1.0 to 11 or more, so one mass stands for them only roughly. The polaron's mass is unsure, since at so strong a coupling it rises steeply with any error in α, and the carrier may trap itself. None of these numbers for the holes counts as a value, since in r²SCAN another valley at a point near k = (0.51, 0.49, 0), or a flat stretch of the band, lies within 0.05 eV of their edge, and the model leaves that out."]}, "run_times": {"this_property": ["r²SCAN DFPT Γ-point phonons, permittivity and Born charges with their ground state (22 atoms, 54 k-points, further k-points of its own for the field's response): 1.8 min on 16 vCPUs (AMD EPYC).", "r²SCAN single point with band energies (22 atoms, 32 k-points, bands at 56 k-points): 11 s on 16 vCPUs (AMD EPYC).", "r²SCAN single point with band energies, 3 runs (22 atoms, 32 k-points): from 16 s (bands at 12 k-points) to 22 s (bands at 20 k-points) on 4 vCPUs, summing to 57 s.", "Together these used 35 vCPU-minutes."]}}